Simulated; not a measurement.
{"formula": "Sc4GaTe2Se", "space_group": "P2/m", "property": "Bader charges", "method": {"name": "r²SCAN, with Bader's analysis of the density", "program": "our DFT code", "known_error": "In our tests on over 100 crystals, our DFT code's and VASP's mean charges of an element differed by 0.01 e in the median, and by about 0.3 e at most, in perchlorates, where our DFT code's match a calculation with all the electrons."}, "notes": ["A Bader charge is not an oxidation state: in a salt it's usually smaller, and in an alloy it also counts how the atoms share the space.", "Our own script averages the atoms' charges, and gives any maximum of the density on a bond between two like atoms of a non-metal or metalloid to those atoms.", "Electrons between the atoms, as in an electride, count as an atom's unless the density has a maximum there.", "The values leave out spin–orbit coupling."], "values": {"mean_charges_e": {"Sc": 1.56, "Ga": -1.99, "Te": -1.36, "Se": -1.52}, "mean_basin_volumes_Å3": {"Sc": 12.2, "Ga": 31.6, "Te": 37.3, "Se": 30.8}}, "structure": {"cell": {"a": 6.962, "b": 4.003, "c": 7.056, "beta": 108.97}, "sites": [["Sc", "2m", 0.2492, 0, 0.7814], ["Sc", "2n", 0.2313, 0.5, 0.2198], ["Ga", "1a", 0, 0, 0], ["Te", "1f", 0, 0.5, 0.5], ["Te", "1g", 0.5, 0, 0.5], ["Se", "1e", 0.5, 0.5, 0]], "relaxed_in": "r²SCAN", "starting_structure": "a calculated one from the Alexandria database"}, "ground_state": {"method": "r²SCAN", "program": "our DFT code", "energy_above_hull_meV_per_atom": 34, "magnetic_order": "none"}, "run_times": {"this_property": ["Our DFT code, r²SCAN single point with Bader charges (8 atoms, 432 k-points): 12 s on 16 vCPUs (AMD EPYC)."]}}